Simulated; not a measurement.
{"formula": "LaPd3Ga2", "space_group": "P6/mmm", "property": "optical response and colour of a metal", "method": {"name": "r²SCAN", "program": "dft", "known_error": "In our tests on 21 metals, its reflectance near 633 nm missed the measured one by 4 percentage points in the median, but by 19 to 28 in copper, TiN and AuAl₂, and in an earlier test by 38 in VN."}, "notes": ["The spectrum is that of independent particles, without local fields or spin–orbit coupling. The free electrons' damping isn't calculated, but taken as 0.1 eV. The transitions between bands are smeared by 0.1 eV, and their lifetimes, which would smooth peaks and dips, are left out.", "A reflectance is a flat surface's at normal incidence, and the colour is that of its mirror reflection in daylight. They and ε are means over polarisations. The film is free-standing and has that mean ε, and the sunlight is AM1.5G. The sphere is far smaller than the wavelength, and a value for a range is a mean over photon energy.", "r²SCAN misplaces the f levels of La, so the transitions from or to them are unreliable.", "The lowest plasmon is taken as the first energy at which ε₁ rises through zero with an ε₂ under 2, or under 5 if that zero is sharp. The strongest peak of energy loss can lie far higher. Over 8 eV ε₁ often grazes zero, so the plasmon can be many eV wide, and another zero could have counted. Its energy hasn't been tested against measurement."], "values": {"unscreened_plasma_energy_of_free_electrons_eV": 5.12, "least_unscreened_plasma_energy_over_polarisations_eV": 3.65, "polarisation_of_plasmon_and_onset": "along c", "lowest_plasmon_eV": 12.69, "interband_onset_eV": null, "reflectance_percent": {"450 nm": 43, "550 nm": 57, "633 nm": 60, "650 nm": 60}, "permittivity_at_633_nm": {"ε1": -4.0, "ε2": 14}, "interband_ε2": {"0.5 eV": 38, "0.75 eV": 26, "1 eV": 22, "1.25 eV": 24, "1.5 eV": 22, "2 eV": 14, "3 eV": 10, "5 eV": 7.0}, "plasmonic_quality_−ε1/ε2_at_633_nm": 0.28, "colour_CIELAB": {"L*": 80, "a*": -2, "b*": 14, "C*": 14}, "sunlight_absorbed_by_an_opaque_piece_percent": 41, "daylight_through_a_10_nm_film_percent": 33, "width_of_hyperbolic_range_eV": 0.0, "absorption_of_a_small_sphere_in_water_um2_per_um3": {"400 to 700 nm": 22, "700 to 1350 nm": 5.3}, "mean_interband_ε2_from_800_to_2500_nm": 26}, "structure": {"cell": {"a": 5.629, "c": 3.999}, "sites": [["La", "1a", 0, 0, 0], ["Pd", "3g", 0.5, 0, 0.5], ["Ga", "2c", "1/3", "2/3", 0]], "relaxed_in": "r²SCAN", "starting_structure": "a calculated one from the Alexandria database"}, "ground_state": {"method": "r²SCAN", "program": "dft", "energy_above_hull_meV_per_atom": 9, "magnetic_order": "none"}, "notes_on_the_results": {"notes": ["The free electrons' plasma energy is 5.12 eV (3.6 across c and 7.2 along c). The plasmon is given for light polarised along c, where the crystal conducts best. That polarisation's ε₁ first rises through zero at 3.13 eV, but with an ε₂ of 5.8 that is too damped to count as a plasmon. The lowest zero that is sharp, or has little loss, is the plasmon at 12.69 eV.", "For light polarised along c, the ε₂ of the transitions between bands is already over 1 at 0.3 eV, the lowest energy that is looked at, so no onset is given. A clear window, in which it stays under 1 just above the plasmon, is looked for only where the plasmon lies under 5 eV.", "At 633 nm, by axis, ε is 2.1 + 17i across c and −16 + 8.0i along c. Depending on the polarisation, it reflects 49% across c and 82% along c, a contrast of 32 points by the unrounded values.", "The absorption of a small sphere of it in water has no strong, clear peak between 0.5 and 5 eV, but rises to 74 μm² per μm³ by 5 eV. The sphere's plasmon needs ε₁ near −3.5 and a small ε₂.", "From 1.02 eV to 2.24 eV, ε₁ is negative for one polarisation and positive for another, and that is the widest of several such stretches. But to count as hyperbolic it has to be larger in size than ε₂ in both, and no such range is 0.05 eV wide. Within that stretch it comes nearest at 1.68 eV, where ε is 2.7 + 18i across c and −26 + 13i along c."]}, "run_times": {"this_property": ["r²SCAN single point with independent-particle optics (6 atoms, 704 k-points, 108 bands, k·p interpolation between the k-points): 66 s on 4 vCPUs (AMD EPYC)."]}}